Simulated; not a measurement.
{"formula": "Na2Co5Mo4O16Cl4", "space_group": "P-1", "property": "effective masses", "method": {"name": "r²SCAN+U without spin–orbit coupling or phonons, as the bare bands' conductivity masses, averaged over each edge's carriers at 300 K", "program": "The DFT code and BoltzTraP2 26.3.1"}, "notes": ["A carrier's mass is the harmonic mean over directions.", "The distance to the next band is the least at one k-point, among the states within 0.1 eV of the edge.", "A density-of-states mass is that of one band with both spins which would hold as many carriers.", "The moments are held in their order, which a real crystal may have lost at 300 K. Another order, even of nearly the same energy, can halve or double a heavy mass.", "Values are capped at 50 mₑ. A heavier mass is only rough, and the interpolation's noise can make it far too light.", "These masses can depend strongly on the U, and with the same U two codes differed by a quarter in one of our tests. Real carriers in such a crystal may hop as small polarons, which are left out.", "Coordinates of k are in the reciprocal axes of the conventional cell.", "The remaining notes are on the crystal's structure and ground state.", "The crystal's structure is within 0.1 Å of space group C2/m.", "In our tests on oxides, the gap in r²SCAN with a U missed measured ones by 0.5 eV on average, and was about as often too wide as too narrow.", "r²SCAN+U can choose the wrong magnetic order, or give one to a crystal that really has none.", "With a U, an order of the d orbitals can distort a crystal far more than it really does."], "caution": "Some of these results are doubtful; see the notes after them.", "structure": {"cell": {"a": 6.95, "b": 6.95, "c": 10.644, "alpha": 75.02, "beta": 75.2, "gamma": 79.4}, "sites": [["Na", "2i", 0.3269, 0.3288, 0.0097], ["Co", "1a", 0, 0, 0], ["Co", "2i", 0.0863, 0.4432, 0.6341], ["Co", "2i", 0.4435, 0.0855, 0.6343], ["Mo", "2i", 0.0397, 0.0408, 0.3085], ["Mo", "2i", 0.4462, 0.447, 0.3459], ["O", "2i", 0.057, 0.7361, 0.638], ["O", "2i", 0.0963, 0.0997, 0.1324], ["O", "2i", 0.1393, 0.1389, 0.6301], ["O", "2i", 0.1885, 0.5154, 0.4167], ["O", "2i", 0.264, 0.9438, 0.361], ["O", "2i", 0.3945, 0.3939, 0.6285], ["O", "2i", 0.4745, 0.476, 0.177], ["O", "2i", 0.4849, 0.8112, 0.5832], ["Cl", "2i", 0.029, 0.6398, 0.1246], ["Cl", "2i", 0.3602, 0.9687, 0.8755]], "relaxed_in": "r²SCAN+U (U = 2.3 eV on Co and 2.7 eV on Mo)", "starting_structure": "a calculated one from the Materials Project"}, "values": {"electron_mass_mₑ": 5.2, "electron_masses_by_direction_mₑ": {"along [110]": 2.7, "along [1−10]": 5.1, "normal to the ab plane": "over 50"}, "electron_density_of_states_mass_mₑ": 4.3, "effective_density_of_conduction_states_at_300_K_per_cm3": 2.2e+20, "conduction_bottom_at": "zone-boundary point k = (0, 0, 0.5)", "distance_to_the_next_conduction_band_of_its_spin_eV": 0.01, "distance_to_the_conduction_bottom_of_the_other_spin_eV": 0.1, "hole_mass_mₑ": 3.8, "hole_masses_by_direction_mₑ": {"at 3° from [1−10]": 3.2, "at 25° from [110]": 3.5, "at 5° from c": 5.5}, "hole_density_of_states_mass_mₑ": 2.1, "effective_density_of_valence_states_at_300_K_per_cm3": 7.7e+19, "valence_top_at": "Γ", "distance_to_the_next_valence_band_of_its_spin_eV": 0.14, "distance_to_the_valence_top_of_the_other_spin_eV": 0.28}, "ground_state": {"method": "r²SCAN+U", "program": "dft", "energy_above_hull_meV_per_atom": 1, "magnetic_order": "ferrimagnetic", "kind_of_order_is_decided_in_this_method": false}, "notes_on_the_results": {"notes": ["The conduction band comes within 0.02 eV of its bottom at Γ too.", "Electrons, whose edge lies at the zone-boundary point k = (0, 0, 0.5): 2.69 mₑ along [110], 5.08 along [1−10] and 69 normal to the ab plane, with a harmonic mean of 5.15. Their band comes within 0.02 eV of that edge at Γ, where the gap counts as direct. Their density-of-states mass, that of one band with both spins which would hold as many carriers as all their valleys do, is 4.31 mₑ. At the edge's own wavevector, the next band of its spin lies 0.04 eV higher. Among the states within 0.1 eV of the edge, that vertical distance falls to about 0.01 eV. The other spin's edge lies about 0.10 eV higher.", "The remaining notes are on the crystal's structure and ground state.", "The crystal's relaxation began in space group C2/m with 31 atoms in the primitive cell, and didn't keep that symmetry.", "The magnetic order is undecided, since the lowest states are too close to rank with confidence.", "The gap depends on the order: in r²SCAN+U and on the same k-points, another state, with opposed spins and no net moment, has a gap that is 0.20 eV wider."], "on_the_method": {"known_error": "We have no test on magnets or on bands as narrow as its electrons' and holes', whose masses depend strongly on the functional and the U, and whose real carriers often hop as small polarons."}}, "run_times": {"this_property": ["r²SCAN+U single point with band energies, 7 runs (31 atoms, 96 k-points, spin-polarised): from 69 s (bands at 62 k-points) to 2.5 min (bands at 160 k-points) on 16 vCPUs (AMD EPYC), summing to 15 min.", "BoltzTraP2, band interpolation and Boltzmann transport (31 atoms, 22 bands, 325 irreducible k-points): 9 s on 4 vCPUs (AMD EPYC).", "Together these used 3.9 vCPU-hours."]}}